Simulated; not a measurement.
{"formula": "ZrTi3Zn8", "space_group": "P3m1", "property": "orbital make-up of the electronic states", "method": {"name": "r²SCAN, with Löwdin's projections of the states", "program": "our DFT code", "known_error": "In our tests on 61 crystals, our DFT code and VASP agreed within 0.05 eV on a centre and 1 point on a share nine times in ten, but another choice of orbitals often changes a share by 10 to 60% of itself, and typically moves a centre by 0.1 eV, or by 0.3 for an early metal's d and 0.7 for a metal's p."}, "notes": ["Our DFT code projects the states on free atoms' orbitals, made orthogonal by Löwdin's method, and our own script averages over energy, so counts and shares are approximate.", "A shell's centre is the mean energy of the middle 80% of its filled states, over all its element's atoms, and its marks are the means around their 10% and 90% points. Its count includes its share of the bonds, so a formally empty shell has one too.", "In our tests against measurement (in arXiv:1505.05245 and arXiv:2007.11150), r²SCAN put the d states of Zn and Cd 1.6 to 3.2 eV too high.", "Energies are from the Fermi level, and states are counted down to −17 eV. A shell may have gaps between its marks, so its centre is a mean and needn't be a level. Weight in a distant band can pull a mark far out, and the centre too.", "Densities of states are of both spins, and are converged to about 5%, except beside narrow peaks and in dips. Those at the Fermi level are averaged over about 0.1 eV, so beside a steep edge they take in its tail.", "The rest of the states lies in shells that aren't named, such as most elements' outer s, or in no orbital, as between the atoms. Most metals' empty p shells aren't projected on, so their neighbours' counts and shares take in part of that weight.", "The remaining notes are on the crystal's structure and ground state.", "r²SCAN can give a metal moments that are too large, or that the real one lacks, and can choose the wrong order."], "structure": {"cell": {"a": 5.074, "c": 8.198}, "sites": [["Zr", "1a", 0, 0, 0], ["Ti", "1a", 0, 0, 0.3723], ["Ti", "1b", "1/3", "2/3", 0.5008], ["Ti", "1b", "1/3", "2/3", 0.8642], ["Zn", "1c", "2/3", "1/3", 0.4364], ["Zn", "1c", "2/3", "1/3", 0.9349], ["Zn", "3d", 0.4954, 0.5046, 0.1887], ["Zn", "3d", 0.8377, 0.1623, 0.6821]], "relaxed_in": "r²SCAN", "starting_structure": "a calculated one from the Alexandria database"}, "values": {"filled_shells": {"Zr 4d": {"electrons_per_atom": 3.7, "centre_eV": -1.83, "lower_mark_eV": -5.7, "upper_mark_eV": -0.4}, "Ti 3d": {"electrons_per_atom": 3.1, "centre_eV": -1.27, "lower_mark_eV": -4.2, "upper_mark_eV": -0.3}, "Zn 3d": {"electrons_per_atom": 9.9, "centre_eV": -7.5, "lower_mark_eV": -8.1, "upper_mark_eV": -6.9}}, "states_at_the_fermi_level_per_eV_per_atom": 0.49, "mean_states_per_eV_per_atom_in_ranges_from_the_fermi_level": {"−1.5 to 0 eV": 0.69, "−0.3 to 0 eV": 0.45, "0 to 0.3 eV": 0.41, "0 to 1.5 eV": 0.55}, "shares_at_the_fermi_level_percent": {"Ti 3d": 52, "Zr 4d": 15, "Zn 3d": 2, "the rest": 31}, "states_at_the_fermi_level_per_eV_per_atom_of_its_element": {"Zr 4d": 0.91, "Ti 3d": 1.02, "Zn 3d": 0.015}}, "ground_state": {"method": "r²SCAN", "program": "our DFT code", "energy_above_hull_meV_per_atom": 4, "magnetic_order": "ferromagnetic"}, "notes_on_the_results": {"notes": ["Within 1.5 eV of the Fermi level the density of states, per eV and atom and averaged over about 0.1 eV, is highest (1.08) at −0.95 eV. It stays above half of that from −1.63 to −0.48 eV, which reaches beyond those 1.5 eV. Within 1.5 eV of the Fermi level it is lowest (0.33) at +0.35 eV."]}, "run_times": {"this_property": ["Our DFT code, r²SCAN single point with density of states (12 atoms, 320 k-points, 1,800-point k-mesh for the density of states, spin-polarised): 77 s on 16 vCPUs (AMD EPYC)."]}}